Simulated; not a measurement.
{"formula": "Li4Sr3Ge2N6", "space_group": "C2/m", "property": "Seebeck coefficient against doping and temperature", "of": {"carriers": "electrons"}, "method": {"name": "Boltzmann equation at a constant relaxation time, on HSE06's bands with spin–orbit coupling, as our own script fitted them to its levels and r²SCAN's", "program": "The DFT code and BoltzTraP2 26.3.1", "known_error": "In our only tests with gaps over 1 eV in r²SCAN, on three oxides and TiCoSb, whose gaps reach 2.2 eV, it fell short of all 14 measured coefficients, typically by a third."}, "notes": ["BoltzTraP2 interpolated the bands from 374 k-points that symmetry leaves distinct, and misses further points near the edges by about 1 meV.", "Each mass is that of one parabolic band with as many electrons and the same conductivity or Seebeck coefficient.", "The values without an axis are for grains of all orientations side by side. In so low a symmetry the axes are the conductivity's principal ones, which are found anew at each doping and temperature.", "While one sign of carrier conducts, the coefficient depends on how the relaxation time changes with energy, and not on its length. The second set of values has scattering in proportion to the density of states, which in doped crystals missed measurements by more, nearly always falling short, and sometimes had the wrong sign.", "Doping only moves the Fermi level in the static crystal's bands, which is crude at 10²¹ per cm³. Phonon drag and polarons are left out, and whether the crystal can be so doped or so heated isn't calculated.", "The remaining notes are on the crystal's structure and ground state.", "The gap in r²SCAN is typically 20 to 30% too narrow, by our tests."], "values": {"net_doping_per_cm3": [1e+18, 1e+19, 1e+20, 1e+21], "seebeck_coefficient_microvolt_per_K": {"300 K": [-363, -182, -106, -39], "600 K": [-522, -332, -189, -73], "900 K": [-621, -425, -248, -99]}, "seebeck_coefficient_with_scattering_by_density_of_states_microvolt_per_K": {"300 K": [-300, -120, 17, -24], "600 K": [-400, -207, -49, -40], "900 K": [-479, -283, -111, -48]}, "seebeck_coefficient_by_axis_microvolt_per_K": {"best conducting": {"300 K": [-360, -178, -133, -40], "600 K": [-556, -367, -216, -76], "900 K": [-649, -453, -269, -101]}, "second": {"300 K": [-369, -193, -87, -39], "600 K": [-501, -311, -167, -75], "900 K": [-600, -405, -232, -104]}, "third": {"300 K": [-358, -176, -88, -34], "600 K": [-500, -310, -166, -63], "900 K": [-595, -400, -226, -87]}}, "conductivity_over_relaxation_time_1e18_per_ohm_m_s": {"300 K": [0.08, 0.78, 6.1, 43], "600 K": [0.065, 0.63, 5.5, 42], "900 K": [0.054, 0.53, 4.9, 40]}, "conductivity_over_relaxation_time_by_axis_1e18_per_ohm_m_s": {"best conducting": {"300 K": [0.093, 0.9, 7.4, 70], "600 K": [0.074, 0.74, 7.3, 68], "900 K": [0.071, 0.71, 7.1, 64]}, "second": {"300 K": [0.077, 0.76, 6.3, 34], "600 K": [0.069, 0.67, 5.3, 34], "900 K": [0.052, 0.51, 4.5, 33]}, "third": {"300 K": [0.069, 0.67, 4.5, 25], "600 K": [0.051, 0.49, 3.9, 24], "900 K": [0.037, 0.37, 3.3, 22]}}, "fermi_level_above_the_conduction_band_bottom_eV": {"300 K": [-0.04, 0.03, 0.16, 0.36], "600 K": [-0.16, -0.03, 0.12, 0.35], "900 K": [-0.32, -0.14, 0.06, 0.34]}, "conductivity_mass_in_electron_masses": {"300 K": [0.35, 0.36, 0.46, 0.66], "600 K": [0.43, 0.44, 0.51, 0.68], "900 K": [0.53, 0.53, 0.57, 0.71]}, "seebeck_mass_in_electron_masses": {"300 K": [0.36, 0.38, 0.83, 1.3], "600 K": [0.62, 0.66, 0.94, 1.3], "900 K": [0.89, 0.91, 1.0, 1.2]}, "highest_power_factor_over_relaxation_time_1e10_W_per_m_K2_s": {"300 K": 9.4, "600 K": 27, "900 K": 44}, "doping_at_that_power_factor_per_cm3": {"300 K": 3e+20, "600 K": 4e+20, "900 K": 5e+20}, "seebeck_coefficient_at_that_power_factor_microvolt_per_K": {"300 K": -78, "600 K": -118, "900 K": -143}, "with_a_coefficient_of_at_least_100_microvolt_per_K": {"highest_power_factor_over_relaxation_time_1e10_W_per_m_K2_s": {"300 K": 7.9}, "doping_at_that_power_factor_per_cm3": {"300 K": 1e+20}, "seebeck_coefficient_at_that_power_factor_microvolt_per_K": {"300 K": -100}}, "gap_of_these_bands_eV": 3.39}, "structure": {"cell": {"a": 6.143, "b": 9.991, "c": 6.307, "beta": 91.36}, "sites": [["Li", "8j", 0.1371, 0.3207, 0.8811], ["Sr", "2a", 0, 0, 0], ["Sr", "4h", 0, 0.1901, 0.5], ["Ge", "4i", 0.388, 0, 0.6792], ["N", "4i", 0.3014, 0, 0.3694], ["N", "8j", 0.2039, 0.3441, 0.1982]], "relaxed_in": "r²SCAN", "starting_structure": "a measured one from the Crystallography Open Database"}, "ground_state": {"method": "r²SCAN", "program": "dft", "energy_above_hull_meV_per_atom": 0, "magnetic_order": "none"}, "notes_on_the_results": {"notes": ["The bands are r²SCAN's, corrected by a fit to HSE06's own levels at 40 k-points. Near the edges the fit misses a point that is left out of it by about 3 meV, on average.", "The bands have a gap of 3.39 eV, against a gap of 2.70 eV in r²SCAN with spin–orbit coupling.", "Within 0.3 eV of their bottom, the conduction bands have minima at Γ (one valley) and at a point near k = (0.25, 1, −0.08) (2 valleys, 0.15 eV higher). Here k is in the reciprocal axes of the conventional cell. Valleys with a barrier of under 15 meV between them count as one.", "The highest power factor is sought among the dopings of 10¹⁷ to 10²¹ per cm³ that give the coefficient the carriers' own sign, and leave the Fermi level within 0.5 eV of the gap. At 300 K its coefficient is under 100 μV/K in size, so the carriers' own conduction of heat would leave a poor thermoelectric."]}, "run_times": {"this_property": ["r²SCAN+SOC single point with band energies, 6 runs (15 atoms, 48 k-points): from 10 s (bands at 23 k-points) to 28 s (bands at 121 k-points) on 16 vCPUs, summing to 1.9 min.", "Gaussian-process model of a hybrid's correction to the bands, 3 runs: 2 s each on 4 vCPUs, summing to 6 s.", "HSE06+SOC single point with band energies, 2 runs (15 atoms, 3×3×3 k-mesh, light settings): 75 s (bands at 12 k-points) and 88 s (bands at 18 k-points) on 16 vCPUs (Intel Xeon).", "BoltzTraP2, band interpolation and Boltzmann transport (15 atoms, 9 bands, 374 irreducible k-points): 7 s on 4 vCPUs (AMD EPYC).", "BoltzTraP2, band interpolation and search for valleys (15 atoms, 9 bands, 374 irreducible k-points): 3 s on 4 vCPUs (Intel Xeon).", "Together these used 74 vCPU-minutes."]}}